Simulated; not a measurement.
{"formula": "Eu5Ru2O12", "space_group": "C2/m", "property": "effective masses", "method": {"name": "r²SCAN without spin–orbit coupling or phonons, as the bare bands' conductivity masses, averaged over each edge's carriers at 300 K", "program": "The DFT code and BoltzTraP2 26.3.1", "known_error": "We have no test on magnets or on bands as narrow as its electrons' and holes', whose masses depend strongly on the functional, and whose real carriers often hop as small polarons."}, "notes": ["A carrier's mass is the harmonic mean over directions.", "The distance to the next band is the least at one k-point, among the states within 0.1 eV of the edge.", "The masses are averaged over magnetic domains.", "Spin–orbit coupling on its heavy atoms can change the masses markedly.", "The moments are held in their order, which a real crystal may have lost at 300 K. Another order, even of nearly the same energy, can halve or double a heavy mass.", "Values are capped at 50 mₑ. A heavier mass is only rough, and the interpolation's noise can make it far too light.", "The remaining notes are on the crystal's structure and ground state.", "r²SCAN puts Eu's filled 4f levels too high, which narrows the gap of a compound of divalent Eu or closes it, and its volume can be 5% too small. It also binds trivalent Eu too weakly, by about 0.6 eV for each Eu atom beyond its usual error, in our test against measurement.", "Beside the open 4f shell of trivalent Ce, Eu or Yb, the gap in r²SCAN usually opens at the 4f levels, and was 4 to 8 times too narrow in our tests on five oxides.", "r²SCAN can choose the wrong magnetic order, or give one to a crystal that really has none."], "caution": "Some of these results are doubtful; see the notes after them.", "values": {"electron_mass_mₑ": 32, "electron_masses_by_direction_mₑ": {"at 9° from [101]": 19, "along b": 29, "at 21° from [10−1]": "over 50"}, "electron_density_of_states_mass_mₑ": 19, "effective_density_of_conduction_states_at_300_K_per_cm3": 2.1e+21, "distance_to_the_next_conduction_band_of_its_spin_eV": 0.0, "hole_mass_mₑ": 4.2, "hole_masses_by_direction_mₑ": {"along c": 1.6, "along b": 11, "normal to the bc plane": "over 50"}, "hole_density_of_states_mass_mₑ": 6.4, "effective_density_of_valence_states_at_300_K_per_cm3": 4.1e+20, "distance_to_the_next_valence_band_of_its_spin_eV": 0.06}, "structure": {"cell": {"a": 12.561, "b": 5.849, "c": 7.495, "beta": 107.53}, "sites": [["Eu", "2a", 0, 0, 0], ["Eu", "4i", 0.3061, 0, 0.1427], ["Eu", "4i", 0.3112, 0, 0.6693], ["Ru", "4h", 0, 0.2357, 0.5], ["O", "4i", 0.0006, 0, 0.6878], ["O", "4i", 0.4993, 0, 0.3248], ["O", "8j", 0.1542, 0.2503, 0.0761], ["O", "8j", 0.1605, 0.2573, 0.5797]], "relaxed_in": "r²SCAN", "starting_structure": "a calculated one from the Open Quantum Materials Database"}, "ground_state": {"method": "r²SCAN", "program": "dft", "energy_above_hull_meV_per_atom": 0, "magnetic_order": "antiferromagnetic"}, "notes_on_the_results": {"notes": ["Electrons: 19.2 mₑ at 9° from [101], 29.4 along b and 110 at 21° from [10−1], with a harmonic mean of 31.5. Their density-of-states mass, with all bands and valleys, is 19.3 mₑ. At the edge's own wavevector, the next band of its spin lies 0.11 eV higher. Among the states within 0.1 eV of the edge, that vertical distance falls to zero.", "Holes: 1.65 mₑ along c, 11.3 along b and 60 normal to the bc plane, with a harmonic mean of 4.21. Their density-of-states mass, with all bands and valleys, is 6.43 mₑ. At the edge's own wavevector, the next band of its spin lies 0.23 eV lower. Among the states within 0.1 eV of the edge, that vertical distance falls to about 0.06 eV.", "The gap of these bands, 0.27 eV, is well under HSE06's, 2.10, but HSE06 can overstate the gaps of such compounds, so either may be the nearer.", "The real crystal may be a metal, without these band edges.", "The magnetic cell is twice as large as the crystal's primitive cell. That folds the bands, so the next band can be the same one, brought from another wavevector.", "The remaining notes are on the crystal's structure and ground state.", "Its Eu has a moment of about 6 μB, which marks it as trivalent, or nearly so. The real trivalent ion has no moment in its ground state, since its orbital moment, which is left out here, cancels its spin. r²SCAN also puts its one empty majority-spin 4f level at or just above the Fermi level, which closes any real gap or makes it far too narrow.", "In its magnetic order, a distortion strains the crystal by up to 0.7% and shifts atoms by up to 0.03 Å, which is averaged out in the structure that is given.", "The ground state leaves out spin–orbit coupling, which is strong on Ru, and can change or remove the moments, and with them the order and any gap."]}, "run_times": {"this_property": ["r²SCAN single point with band energies, 9 runs (38 atoms, 120 k-points, spin-polarised): from 76 s (bands at 14 k-points) to 3.7 min (bands at 55 k-points) on 16 vCPUs (AMD EPYC), summing to 24 min.", "BoltzTraP2, band interpolation and Boltzmann transport (38 atoms, 30 bands, 330 irreducible k-points): 16 s on 4 vCPUs (AMD EPYC).", "Together these used 6.5 vCPU-hours."]}}